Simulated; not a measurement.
{"title": "H₂O(g) → OH* + H*, at neighbouring atoms of two dimers in one row (bare Si and bare Ge) on Si(001)-2×1", "sort": "dissociative adsorption", "process": "epitaxy on Si from the vapour, or its doping, pretreatment or contamination", "equation": "H₂O(g) → OH* + H*", "surface": "Si(001)-2×1: rows of dimers, eight to a cell. It is clean. The site is neighbouring atoms of two dimers in one row (Si and Ge), which are bare. In the equation, * marks a group on the surface.", "molecules": ["water"], "series": [{"series": "dissociative adsorption, as the reaction changes (crystal: Si; face: (001)-2×1; cover of the other sites: none; at neighbouring atoms of two dimers in one row (bare Si and bare Ge))", "what_changes": "the reaction", "here": "H₂O(g) → OH* + H*"}, {"series": "dissociative adsorption, as the site's atoms change (reaction: H₂O(g) → OH* + H*; crystal: Si; face: (001)-2×1; cover of the other sites: none; site: neighbouring atoms of two dimers in one row)", "what_changes": "the site's atoms", "here": "at neighbouring atoms of two dimers in one row (bare Si and bare Ge)"}, {"series": "dissociative adsorption, as the site changes (reaction: H₂O(g) → OH* + H*; crystal: Si; face: (001)-2×1; cover of the other sites: none; site's atoms: Si and Ge)", "what_changes": "the site", "here": "at neighbouring atoms of two dimers in one row (bare Si and bare Ge)"}], "method": {"slab": "The slab has 7 atomic layers, and was built at the bulk's r²SCAN+rVV10 lattice constants. Its lowest two layers are held, as is the underside's ending of H. The top's reconstruction and cover were chosen, and weren't tested against others. For this record DFT relaxed all but the 64 held atoms of the slab's 144 (GeSi₁₁₁H₃₂), in a periodic cell of 15.37 by 15.37 Å at 90° (2.36 nm²) that is 25 Å high.", "dft": "Plane-wave PAW DFT in our DFT code, with a cutoff of 540 eV (around which the plane waves fade out), the single k-point (0.25, 0.25), Gaussian smearing of 0.02 eV and a dipole correction. Each gas is one molecule in a box, at the same cutoff. Structures were converged on r²SCAN+rVV10's own forces, to 0.03 eV/Å unless a doubt says otherwise, by our optimiser, in which a learned potential only chooses the next point. Each energy is then a single point with a search for lower electronic states, magnetic ones included. The values in HSE06-D3(BJ), rev-vdW-DF2 and RPBE are such single points on r²SCAN+rVV10's structures, and not those methods' own minima or saddles. RPBE has no dispersion term, so can put a state that dispersion binds, as it does a large adsorbed molecule, far too high.", "search": "Paths were searched with the potential PET-MAD (PET-MAD-S 1.6, learned from r²SCAN without spin), with D3(BJ) added. From 2 choices of reacting atoms it relaxed 99 poses with the bonds half made, tried to climb from 11 of them to saddles, and drove the bonds from 10 other starts, and found 16 paths, repeats included. The choices were of these sorts: OH goes to the Si atom and H to the Ge atom; OH goes to the Ge atom and H to the Si atom. 3 of the lowest paths were then tried in DFT. The record gives one that runs downhill from the gas if there is one, and otherwise the lowest, preferring those without side reactions. Each saddle has a negative curvature in DFT, and was followed down on both sides. A lower path, or another reaction altogether, may exist. Any barrier between the gas and the path's start wasn't searched for in DFT.", "zero_point_terms": "They are harmonic, from the vibrations of 10 atoms at and around the reacting bonds, with all the others held. Each is for r²SCAN+rVV10's own states, and needn't suit a method whose value is between others.", "warnings": "The optimiser's points go through the program's interface for dynamics, which can warn of a trajectory's energy whenever the search jumps to an unrelated structure. A real change of electronic state at a given structure shows against its single point, and is then listed as a doubt."}, "known_errors": ["This sort of step missed our check against measurements. Against 3 measured activation energies of hydrides' and HCl's sticking on Si(001) and Ge(001), with zero-point terms added and the lowest of our mechanisms for each, r²SCAN+rVV10 was off by 0.33 eV on average (98% of their mean size), and too low in each. On the same structures the error was 0.26 eV (77%) in HSE06-D3(BJ), 0.21 eV (62%) in rev-vdW-DF2, 0.19 eV (57%) in RPBE. An apparent activation energy of sticking is only a rough measure of the saddle's energy from the gas.", "In 94 random steps of this kind, a second search with two to four times the tries found a path more than 0.1 eV lower, or one with no barrier, in 6, where barriers averaged 1.0 eV. Six slower ones hadn't ended, and neither search can find a mechanism that wasn't among its routes.", "On our structures, mostly of non-metals, VASP's single points repeated 133 of r²SCAN+rVV10's barriers to 0.008 eV on average (1% of their mean size), and 159 reaction energies to 0.012 eV (1%). A finer k-mesh moved such values by under 0.01 eV on average (under 1%), and by 0.17 eV at most.", "Energies are electronic ones, extrapolated to no smearing, with no zero-point, thermal or entropy terms and no spin–orbit coupling. They hold for this slab and coverage, and the slab's size wasn't varied for this case."], "doubts": ["Some of these results are doubtful; see the notes after them."], "reacting_bonds": {"site_and_mechanism": "OH goes to the Si atom and H to the Ge atom", "bonds_to_form": ["O145–Si11", "H146–Ge15"], "bonds_to_break": ["O145–H146"]}, "outcome": "One saddle was found on the path.", "values": [{"quantity": "barrier", "definition": "The energy of the saddle less that of the adsorbed complex. The path itself starts 0.04 eV above the latter, and no barrier between those two was calculated.", "eV": {"r²SCAN+rVV10": 0.48, "HSE06-D3(BJ)": 0.63, "rev-vdW-DF2": 0.49, "RPBE": 0.57}, "agreement": "The slab's 3 methods with dispersion span 0.15 eV, or 31% of r²SCAN+rVV10's value.", "zero_point_term_to_add_eV": {"r²SCAN+rVV10": -0.15}}, {"quantity": "saddle's energy from the gas", "definition": "The energy of the saddle less that of the reactants apart. It's negative where the saddle lies below the gas's level.", "eV": {"r²SCAN+rVV10": -0.47, "HSE06-D3(BJ)": -0.25, "rev-vdW-DF2": -0.31, "RPBE": 0.13}, "agreement": "The slab's 3 methods with dispersion agree on the sign, and span 0.22 eV, or 47% of r²SCAN+rVV10's value. RPBE, without dispersion, has the opposite sign to r²SCAN+rVV10.", "zero_point_term_to_add_eV": {"r²SCAN+rVV10": -0.05}}, {"quantity": "reverse barrier", "definition": "The energy of the saddle less that of the path's end.", "eV": {"r²SCAN+rVV10": 1.69, "HSE06-D3(BJ)": 1.69, "rev-vdW-DF2": 1.32, "RPBE": 1.42}, "agreement": "The slab's 3 methods with dispersion span 0.37 eV, or 22% of r²SCAN+rVV10's value.", "zero_point_term_to_add_eV": {"r²SCAN+rVV10": -0.06}}, {"quantity": "adsorption energy", "definition": "The energy of the adsorbed complex less that of the reactants apart. It's negative where the gas binds, before it reacts. Only places near the reacting sites were searched.", "eV": {"r²SCAN+rVV10": -0.95, "HSE06-D3(BJ)": -0.88, "rev-vdW-DF2": -0.8, "RPBE": -0.45}, "agreement": "The slab's 3 methods with dispersion agree on the sign, and span 0.15 eV, or 16% of r²SCAN+rVV10's value. RPBE, without dispersion, has the same sign as r²SCAN+rVV10.", "zero_point_term_to_add_eV": {"r²SCAN+rVV10": 0.11}}, {"quantity": "reaction energy", "definition": "The energy of the path's end less that of the reactants apart. It's negative where the step releases energy. The product is the minimum in which this path ends, and may not be the lowest.", "eV": {"r²SCAN+rVV10": -2.17, "HSE06-D3(BJ)": -1.94, "rev-vdW-DF2": -1.63, "RPBE": -1.29}, "agreement": "The slab's 3 methods with dispersion agree on the sign, and span 0.54 eV, or 25% of r²SCAN+rVV10's value. RPBE, without dispersion, has the same sign as r²SCAN+rVV10.", "zero_point_term_to_add_eV": {"r²SCAN+rVV10": 0.01}}], "rate_constants": {"about": "log₁₀ of rates in s⁻¹ over one saddle at one site, by harmonic transition-state theory. Each takes its method's energies, and r²SCAN+rVV10's quantum vibrations of the atoms that the zero-point terms cover, with those under 50 cm⁻¹ raised to that. The spread is that of the methods with dispersion. It isn't the whole error, since tunnelling, other paths, anharmonic motion and the other atoms' entropy are left out. None is given where a barrier is too low for the theory, or from a molecule that the method binds by under 3kT. They haven't been checked against measurements, and aren't rates of growth or etching.", "tables": [{"of": "From the gas over the saddle. It's for a free site and an ideal gas at 1 Torr, and holds while adsorbed molecules mostly desorb again. None is given where they would mostly fill the site.", "rates": [{"celsius": 400, "log10_per_second": {"r²SCAN+rVV10": null, "HSE06-D3(BJ)": 4.0, "rev-vdW-DF2": 4.4, "RPBE": 1.2}}, {"celsius": 600, "log10_per_second": {"r²SCAN+rVV10": 4.8, "HSE06-D3(BJ)": 3.6, "rev-vdW-DF2": 3.9, "RPBE": 1.4}, "spread_in_decades": 1.2}, {"celsius": 800, "log10_per_second": {"r²SCAN+rVV10": 4.4, "HSE06-D3(BJ)": 3.3, "rev-vdW-DF2": 3.6, "RPBE": 1.5}, "spread_in_decades": 1.1}, {"celsius": 1000, "log10_per_second": {"r²SCAN+rVV10": 4.1, "HSE06-D3(BJ)": 3.2, "rev-vdW-DF2": 3.4, "RPBE": 1.7}, "spread_in_decades": 0.9}]}, {"of": "From the adsorbed complex over the saddle. The molecule can desorb instead, so this doesn't rank gases by how readily they react.", "rates": [{"celsius": 400, "log10_per_second": {"r²SCAN+rVV10": 9.6, "HSE06-D3(BJ)": 8.5, "rev-vdW-DF2": 9.5, "RPBE": 8.9}, "spread_in_decades": 1.1}, {"celsius": 600, "log10_per_second": {"r²SCAN+rVV10": 10.2, "HSE06-D3(BJ)": 9.3, "rev-vdW-DF2": 10.1, "RPBE": 9.7}, "spread_in_decades": 0.9}, {"celsius": 800, "log10_per_second": {"r²SCAN+rVV10": 10.6, "HSE06-D3(BJ)": 9.9, "rev-vdW-DF2": 10.5, "RPBE": 10.1}, "spread_in_decades": 0.7}, {"celsius": 1000, "log10_per_second": {"r²SCAN+rVV10": 10.9, "HSE06-D3(BJ)": 10.2, "rev-vdW-DF2": 10.8, "RPBE": 10.5}, "spread_in_decades": 0.7}]}, {"of": "Backwards from the path's end over the saddle.", "rates": [{"celsius": 400, "log10_per_second": {"r²SCAN+rVV10": 0.3, "HSE06-D3(BJ)": 0.3, "rev-vdW-DF2": 3.1, "RPBE": 2.3}, "spread_in_decades": 2.8}, {"celsius": 600, "log10_per_second": {"r²SCAN+rVV10": 3.1, "HSE06-D3(BJ)": 3.1, "rev-vdW-DF2": 5.3, "RPBE": 4.7}, "spread_in_decades": 2.2}, {"celsius": 800, "log10_per_second": {"r²SCAN+rVV10": 4.9, "HSE06-D3(BJ)": 4.9, "rev-vdW-DF2": 6.6, "RPBE": 6.2}, "spread_in_decades": 1.7}, {"celsius": 1000, "log10_per_second": {"r²SCAN+rVV10": 6.1, "HSE06-D3(BJ)": 6.1, "rev-vdW-DF2": 7.6, "RPBE": 7.2}, "spread_in_decades": 1.5}]}]}, "notes": ["HSE06-D3(BJ)'s values are less sure, since the program warned of the surface before the step, the saddle, the path's end and the adsorbed complex (dispersion reference change)."], "states": {"about": "All of these are r²SCAN+rVV10's, unless a key names another method. An atom's number is its place in the cell, and a bonded neighbour is any atom within about 1.3 times the sum of the covalent radii, which at a saddle can be a mere contact. Energies count from the surface before the step, with any arriving gas far away. An imaginary wavenumber is from DFT's curvature along a direction that the optimiser's model gave, so its size is a lower limit. Stiff vibrations are the harmonic ones above 1300 cm⁻¹, of the atoms around the reacting bonds alone. Bader's charges are left out where their basins were doubtful, and on a slab with covalent bonds between like atoms, where their signs can mislead. Löwdin's are on another scale, and are too positive by the electrons that their orbitals miss, as their mean shows. Atoms' moments are Hirshfeld's. A slab's gap and edges are those of the whole thin slab at its k-points, surface states and underside included, so they aren't the material's own. Those points omit Γ, so they can overstate even the slab's gap, and serve only to compare states. Where a molecule has no bound empty level, its LUMO is a state of its box. The dipole is the whole cell's, and is positive where its positive end is on top.", "in_order": [{"state": "the surface before the step", "is": "a minimum", "bonded_neighbours_Å": {"Si11": "Si27 2.32, Si23 2.33, Si12 2.34", "Ge15": "Si16 2.45, Si27 2.47, Si31 2.47"}, "loewdin_charges_e": {"Si11": 0.24, "Ge15": -0.16, "mean of all atoms": 0.04}, "gap_eV": {"r²SCAN+rVV10": 0.59, "HSE06-D3(BJ)": 0.97}, "band_edges_from_the_vacuum_eV": {"r²SCAN+rVV10": {"highest_filled": -5.33, "lowest_empty": -4.74}, "HSE06-D3(BJ)": {"highest_filled": -5.49, "lowest_empty": -4.53}}, "dipole_e_Å": -0.3}, {"state": "the arriving gas", "is": "a molecule of H₂O", "lengths_Å": {"O145–H146": 0.96}, "stiff_vibrations_per_cm": [1642, 3812, 3915], "bonded_neighbours_Å": {"O145": "H146 0.96, H147 0.96", "H146": "O145 0.96"}, "loewdin_charges_e": {"O145": -0.73, "H146": 0.43, "mean of all atoms": 0.04}, "homo_lumo_gap_eV": {"r²SCAN+rVV10": 7.22, "HSE06-D3(BJ)": 7.97}}, {"state": "the adsorbed complex", "is": "a minimum off the path, the lowest that was found with the gas whole, which may lie at another site", "energy_eV": -0.95, "lengths_Å": {"O145–H146": 0.98, "O145–Si16": 1.97, "H146–Si16": 2.45}, "stiff_vibrations_per_cm": [1620, 3548, 3662], "bonded_neighbours_Å": {"Si16": "O145 1.97, Si28 2.35, Si32 2.35, Ge15 2.49", "O145": "H147 0.97, H146 0.98, Si16 1.97", "H146": "O145 0.98"}, "loewdin_charges_e": {"Si16": 0.39, "O145": -0.56, "H146": 0.45, "mean of all atoms": 0.04}, "gap_eV": {"r²SCAN+rVV10": 0.63, "HSE06-D3(BJ)": 1.01}, "dipole_e_Å": 0.01, "other_bonds_since_the_reactants": "Si16–O145 formed"}, {"state": "the path's start", "is": "a minimum", "energy_eV": -0.91, "lengths_Å": {"O145–Si11": 1.96, "H146–Ge15": 2.88, "O145–H146": 0.98}}, {"state": "the saddle", "is": "a saddle", "energy_eV": -0.47, "lengths_Å": {"O145–Si11": 1.79, "H146–Ge15": 1.82, "O145–H146": 1.33}, "angles_deg": {"H146–O145–Si11": 107, "O145–H146–Ge15": 150}, "imaginary_wavenumber_per_cm": 1222, "stiff_vibrations_per_cm": [3741], "bonded_neighbours_Å": {"Si11": "O145 1.79, Si27 2.34, Si23 2.40, Si12 2.42", "Ge15": "H146 1.82, Si16 2.42, Si27 2.43, Si31 2.44", "O145": "H147 0.97, Si11 1.79", "H146": "Ge15 1.82"}, "loewdin_charges_e": {"Si11": 0.48, "Ge15": -0.19, "O145": -0.63, "H146": 0.21, "mean of all atoms": 0.04}, "gap_eV": {"r²SCAN+rVV10": 0.56, "HSE06-D3(BJ)": 0.92}, "dipole_e_Å": -0.01}, {"state": "the path's end", "is": "a minimum", "energy_eV": -2.17, "lengths_Å": {"O145–Si11": 1.65, "H146–Ge15": 1.53, "O145–H146": 3.83}, "stiff_vibrations_per_cm": [2083, 3821], "bonded_neighbours_Å": {"Si11": "O145 1.65, Si27 2.35, Si23 2.35, Si12 2.42", "Ge15": "H146 1.53, Si31 2.40, Si27 2.40, Si16 2.44", "O145": "H147 0.96, Si11 1.65", "H146": "Ge15 1.53"}, "loewdin_charges_e": {"Si11": 0.64, "Ge15": 0.06, "O145": -0.74, "H146": 0.0, "mean of all atoms": 0.04}, "moments_muB": {"cell": 0.0, "Si16": -0.57, "Si12": 0.55}, "gap_eV": {"r²SCAN+rVV10": 0.58, "HSE06-D3(BJ)": 0.95}, "dipole_e_Å": -0.16}]}, "structures": {"about": "Positions in Å of the reacting groups and the atoms that hold them, with the vacuum along +z. The slab is periodic in its plane, so two bonded atoms may be printed a cell apart. The minima and saddles are r²SCAN+rVV10's.", "the path's start": "Si11 8.56 7.71 14.73; Si12 10.90 7.69 15.26; Ge15 8.27 11.48 15.36; Si16 10.56 11.51 14.55; Si23 7.80 5.69 13.82; Si27 7.81 9.69 13.72; Si31 7.77 13.34 13.82; O145 7.84 8.00 16.53; H146 7.69 8.96 16.63; H147 8.53 7.76 17.17", "the saddle": "Si11 8.54 7.85 14.88; Si12 10.92 7.72 15.28; Ge15 8.31 11.37 15.18; Si16 10.64 11.48 14.53; Si23 7.79 5.79 13.91; Si27 7.85 9.64 13.54; Si31 7.74 13.34 13.86; O145 7.90 8.60 16.37; H146 7.97 9.92 16.21; H147 8.37 8.36 17.18", "the path's end": "Si11 8.34 7.66 14.99; Si12 10.76 7.69 14.94; Ge15 8.43 11.53 15.04; Si16 10.86 11.55 14.94; Si23 7.80 5.71 13.79; Si27 7.77 9.59 13.78; Si31 7.78 13.45 13.75; O145 7.70 7.74 16.51; H146 7.87 11.57 16.46; H147 7.70 6.93 17.03"}, "notes_on_the_results": {"doubts": ["In the adsorbed complex the molecule is bonded to Si16, outside the named site. So a value that counts from or to that complex isn't this site's own.", "A lower electronic state turned up at the path's end, and was relaxed there. The path itself was followed in a higher one."]}, "run_times": ["relaxations with the learned potential PET-MAD and D3(BJ) (144 atoms): 31 s on 8 vCPUs (Intel Xeon).", "r²SCAN+rVV10 relaxation in our DFT code, with the learned potential PET-MAD choosing the steps, 7 runs (144 to 147 atoms): 48 to 578 s each on 16 vCPUs (AMD EPYC, Intel Xeon).", "r²SCAN+rVV10 single point in our DFT code, with a search for lower electronic states, 10 runs (144 to 147 atoms): 135 to 415 s each on 16 vCPUs (AMD EPYC, Intel Xeon).", "search for the step's paths with the learned potential PET-MAD and D3(BJ) (147 atoms): 4,110 s on 16 vCPUs (AMD EPYC).", "r²SCAN+rVV10 relaxation of a molecule in our DFT code, with the learned potential PET-MAD choosing the steps (3 atoms): 17 s on 8 vCPUs (AMD EPYC).", "r²SCAN+rVV10 single point of a molecule in our DFT code, with a search for lower electronic states (3 atoms): 13 s on 8 vCPUs (AMD EPYC).", "r²SCAN+rVV10 search for saddles and their ends in our DFT code, with the learned potential PET-MAD choosing the steps (147 atoms): 1,226 s on 16 vCPUs (AMD EPYC).", "rev-vdW-DF2 single point of a molecule in our DFT code, with a search for lower electronic states (3 atoms): 9 s on 8 vCPUs (AMD EPYC).", "RPBE single point of a molecule in our DFT code, with a search for lower electronic states (3 atoms): 5 s on 8 vCPUs (AMD EPYC).", "HSE06-D3(BJ) single point of a molecule in our DFT code, with a search for lower electronic states (3 atoms): 10 s on 8 vCPUs (AMD EPYC).", "rev-vdW-DF2 single point in our DFT code, with a search for lower electronic states (144 atoms): 137 s on 16 vCPUs (AMD EPYC).", "RPBE single point in our DFT code, with a search for lower electronic states (144 atoms): 67 s on 16 vCPUs (AMD EPYC).", "HSE06-D3(BJ) single point in our DFT code, with a search for lower electronic states (144 atoms): 21 s on one H200.", "rev-vdW-DF2 single points on 3 structures in our DFT code, with a search for lower electronic states (147 atoms): 354 s on 16 vCPUs (AMD EPYC).", "RPBE single points on 3 structures in our DFT code, with a search for lower electronic states (147 atoms): 265 s on 16 vCPUs (AMD EPYC).", "HSE06-D3(BJ) single points on 3 structures in our DFT code, with a search for lower electronic states (147 atoms): 60 s on one H200.", "r²SCAN+rVV10 force constants by finite differences in our DFT code, 4 runs (144 to 147 atoms): 800 to 4,060 s each on 16 vCPUs (AMD EPYC).", "r²SCAN+rVV10 force constants by finite differences in our DFT code (3 atoms): 33 s on 8 vCPUs (AMD EPYC)."]}